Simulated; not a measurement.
{"formula": "Fe4As5O13", "space_group": "P-1", "property": "a calculation that gave no result", "of": {"calculation": "the dielectric response"}, "method": {"name": "the dielectric response, for the crystal as relaxed in r²SCAN+U (U = 2.5 eV on Fe)", "program": "dft"}, "notes": ["Perturbation theory here doesn't take r²SCAN+U with spin. So this calculation moves atoms for the vibrations and the Born charges, and takes the electronic permittivity from HSE06, or failing that from PBEsol. It also repeats the whole in PBEsol, for comparison.", "The remaining notes are on the crystal's structure and ground state.", "In our tests on oxides, the gap in r²SCAN with a U missed measured ones by 0.5 eV on average, and was about as often too wide as too narrow.", "r²SCAN+U can choose the wrong magnetic order, or give one to a crystal that really has none."], "caution": "The crystal's structure or ground state is in some doubt; see the notes after the results.", "structure": {"cell": {"a": 9.02, "b": 9.176, "c": 9.186, "alpha": 94.14, "beta": 115.94, "gamma": 112.76}, "sites": [["Fe", "1a", 0, 0, 0], ["Fe", "1b", 0, 0, 0.5], ["Fe", "2i", 0.2669, 0.2016, 0.3827], ["Fe", "2i", 0.3494, 0.3835, 0.8035], ["Fe", "2i", 0.4688, 0.218, 0.106], ["As", "2i", 0.1007, 0.7962, 0.3008], ["As", "2i", 0.1609, 0.8379, 0.8317], ["As", "2i", 0.2138, 0.4303, 0.0968], ["As", "2i", 0.2962, 0.5506, 0.5399], ["As", "2i", 0.4681, 0.0964, 0.7383], ["O", "2i", 0.0052, 0.1493, 0.3546], ["O", "2i", 0.0186, 0.3665, 0.8914], ["O", "2i", 0.0936, 0.2059, 0.6855], ["O", "2i", 0.1399, 0.9697, 0.2219], ["O", "2i", 0.1435, 0.2388, 0.1479], ["O", "2i", 0.2186, 0.0207, 0.9709], ["O", "2i", 0.2632, 0.0658, 0.5514], ["O", "2i", 0.2923, 0.5656, 0.7341], ["O", "2i", 0.3658, 0.9177, 0.8006], ["O", "2i", 0.3724, 0.4105, 0.0378], ["O", "2i", 0.376, 0.3964, 0.5818], ["O", "2i", 0.4739, 0.2441, 0.8761], ["O", "2i", 0.4908, 0.2651, 0.3709]], "relaxed_in": "r²SCAN+U (U = 2.5 eV on Fe)", "starting_structure": "a measured one from the Crystallography Open Database"}, "ground_state": {"method": "r²SCAN+U", "program": "dft", "energy_above_hull_meV_per_atom": 0, "magnetic_order": "ferrimagnetic", "kind_of_order_is_decided_in_this_method": false}, "notes_on_the_results": {"notes": ["It was stopped before it finished.", "The remaining notes are on the crystal's structure and ground state.", "The magnetic order is undecided, since the lowest states are too close to rank with confidence."]}, "run_times": {"this_calculation": ["r²SCAN+U finite-difference Γ-point phonons with their ground state, unfinished (44 atoms, 48 k-points, spin-polarised): 9.9 h on 16 vCPUs (Intel Xeon)."]}}